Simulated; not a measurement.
{"material": "amorphous SiO₂/largely crystalline HfO₂ with an oxide layer of 75% B and 25% Zr", "family": "dipole layers between amorphous silica and largely crystalline hafnia", "design": {"dopant": "B", "codopant": "Zr", "share": 25}, "added_cations_1e14_per_cm2": {"B": 5.44, "Zr": 1.81}, "method": "Learned potentials made this structure. NEP89 quenched the two films, and PET-MAD relaxed them, and then, with every mass set to 25 u, melted the middle of the stack at 5000 K, held it at 3200 K for 4.5 ps, cooled it to 1400 K in 9 ps and then to 100 K, and relaxed it. r²SCAN at 500 eV (PAW, Γ point, dipole correction) then relaxed it for up to 12 steps, towards 0.12 eV/Å. Atoms tagged 0 stayed where the potentials put them, and those tagged 2 moved as one body. The undoped stacks' and crystalline oxides' values were calculated beforehand in the DFT code, with the same PAW files. A threshold shift is the vacuum step of a blank, which is the same stack with a layer of HfO₂, less this stack's.", "check_against_measurements": "This method missed its check: for six elements, differences between mean shifts were 0.32 V off, where 0.25 was allowed and predicting no change gives 0.44. That supports a large change's direction, and not its size. The other quantities are unchecked. No measured shift was compared for B. No measured shift was compared for Zr.", "limits": "There is no silicon channel, gate metal or fixed charge, and the layer was put at the interface by hand. The potentials have no explicit long-range electrostatics. PET-MAD's energies favour large dipoles more than r²SCAN's do, so it probably exaggerates differences between layers. The slab's free faces can set its gap. The melt's height is fixed by an assumed volume for each oxide, which the added thickness mostly repeats.", "note": "This is one small glass. Its step scatters from glass to glass by 0.6 to 1.2 V, depending on the layer, so only the mean of many is a prediction. A state's shares are as the DFT code divides it among the atoms, and another division would give other shares.", "zero_of_the_shifts": "The blank only adds HfO₂ to HfO₂, which should shift nothing, yet its vacuum step lies 0.26 ± 0.05 V from that of the stack with no layer, for an unknown cause. So the zero of these shifts is unsure by about that much, and those from the blank were mostly more negative than the measured ones. This layer's mean shift is negative from the blank and positive from the stack with no layer, so the calculation doesn't show which way it moves a threshold.", "threshold_shift_of_all_cells_V": {"mean": -0.006, "standard_error": 0.083, "cells": 126, "mean_from_the_stack_with_no_layer": 0.252}, "r2SCAN": {"vacuum_step_hafnia_less_silica_eV": -0.692, "slab_gap_eV": 3.714, "highest_filled_state_shares": {"Si": 0.0, "O": 0.95, "Hf": 0.05, "Zr": 0.0, "B": 0.0}, "lowest_empty_state_shares": {"Si": 0.0, "O": 0.44, "Hf": 0.55, "Zr": 0.01, "B": 0.0}, "threshold_shift_V": -0.468, "largest_force_left_eV_per_angstrom": 0.086, "dopants": {"B": {"effective_coordination_number": 3.29, "oxygen_bond_angstrom": 1.405, "share_of_its_oxygens_on_Si": 0.5, "share_of_its_oxygens_on_Hf": 0.6}, "Zr": {"effective_coordination_number": 5.78, "oxygen_bond_angstrom": 2.096, "share_of_its_oxygens_on_Si": 0.46, "share_of_its_oxygens_on_Hf": 0.69}}, "Si_O_Si_bridges": 39, "oxygens_on_one_Si": 18, "O_O_bonds": 0}, "structure_from_the_learned_potentials": {"cell_angstrom": [10.5, 10.5, 29.0], "elements": "Si Si O O Si O Si O Si Si O O O O O O Si O O Si O O Si O O O O O Si O O O O Si O O Si Si O O Si O Si Si O O Si Si O O O O O O Si O O O O O O O Si O O Si O Si Si O O Si O O O O O O Hf O Hf O O O Hf O O O O O O O Hf O O Hf O O O Hf O Hf Hf Hf Hf O Hf O Hf Hf O Hf O O O O O Hf O O Hf Hf O O Hf Hf O O O O O O O O O Hf Hf O O O Hf O Hf Hf Zr O O O O O O O B O B O O O O B B Zr O B B", "tags": "010100001110000111011110010011111110011000011100010101100011100111101110222111122111211111221222111121221221211221212112212121111211122211211112111111111111111111111", "positions_angstrom": [[4.026, 0.804, 6.131], [9.095, 5.683, 10.925], [7.85, 9.579, 5.285], [7.859, 6.201, 10.02], [6.425, 9.243, 6.043], [7.815, 1.216, 8.499], [9.622, 6.257, 5.96], [5.628, 2.714, 8.778], [5.185, 7.337, 13.789], [3.108, 2.276, 10.74], [1.16, 5.429, 12.023], [0.784, 2.546, 5.44], [5.471, 4.987, 5.491], [0.204, 5.222, 5.26], [9.85, 6.064, 7.579], [6.121, 0.293, 12.537], [7.119, 2.453, 9.295], [1.853, 9.739, 9.289], [6.724, 6.075, 7.552], [7.039, 5.344, 8.958], [10.106, 5.021, 9.818], [3.57, 3.725, 10.203], [10.497, 4.763, 13.028], [9.876, 7.841, 5.613], [8.093, 5.905, 5.451], [2.357, 9.224, 11.816], [2.8, 4.302, 5.379], [1.184, 4.244, 7.453], [5.658, 1.652, 11.819], [6.919, 2.202, 10.918], [1.84, 5.784, 9.264], [2.109, 1.75, 9.584], [2.52, 9.422, 15.593], [4.666, 4.003, 9.065], [5.598, 5.157, 9.665], [3.598, 0.368, 7.664], [8.024, 10.09, 8.408], [1.726, 6.359, 10.791], [4.248, 8.346, 12.915], [4.524, 2.376, 5.975], [1.084, 0.961, 5.743], [5.212, 10.276, 5.659], [9.383, 9.387, 5.855], [7.408, 10.39, 13.385], [6.635, 7.113, 13.155], [2.558, 2.458, 12.252], [1.238, 4.073, 5.841], [2.177, 0.593, 8.453], [4.113, 4.438, 7.632], [3.084, 4.116, 14.361], [6.049, 7.687, 5.644], [3.132, 6.986, 11.338], [2.629, 0.649, 5.262], [8.212, 9.604, 9.968], [9.312, 1.268, 14.99], [6.734, 9.429, 7.645], [9.28, 9.691, 7.46], [1.032, 0.646, 7.331], [7.814, 3.874, 8.886], [4.404, 1.294, 10.85], [0.775, 7.648, 10.49], [10.432, 10.447, 5.162], [4.257, 4.004, 6.074], [8.423, 9.505, 12.392], [9.551, 2.565, 15.931], [1.202, 9.184, 10.651], [8.169, 1.26, 13.834], [0.467, 5.274, 8.473], [3.5, 2.728, 13.564], [5.036, 2.623, 13.007], [10.328, 9.965, 11.047], [6.55, 6.152, 5.958], [5.597, 9.879, 23.026], [8.063, 8.459, 21.684], [3.047, 10.002, 23.14], [9.19, 4.481, 12.052], [9.916, 5.836, 14.134], [1.412, 9.989, 19.543], [9.972, 6.367, 16.175], [0.07, 10.03, 23.183], [9.899, 1.456, 22.83], [7.899, 6.712, 15.675], [0.244, 8.211, 21.071], [1.156, 7.755, 16.984], [9.666, 4.793, 22.697], [8.463, 4.789, 16.71], [10.375, 9.844, 17.72], [6.209, 5.402, 16.956], [4.028, 9.339, 17.762], [0.393, 4.796, 21.019], [3.158, 6.66, 23.067], [8.087, 4.608, 21.513], [0.505, 9.698, 15.83], [0.662, 3.119, 22.976], [8.532, 6.485, 23.158], [6.818, 10.064, 21.457], [3.874, 1.631, 18.034], [10.176, 3.323, 18.606], [5.474, 5.143, 21.023], [3.624, 0.43, 16.362], [5.626, 1.403, 21.221], [5.6, 8.412, 18.77], [4.302, 8.342, 22.578], [1.992, 3.115, 21.451], [8.185, 10.136, 17.859], [2.814, 8.369, 21.164], [1.703, 10.065, 21.533], [6.88, 3.525, 19.111], [4.354, 1.156, 22.83], [0.554, 1.185, 18.829], [0.688, 4.804, 16.442], [9.724, 8.134, 22.735], [0.472, 6.545, 23.039], [5.392, 8.573, 20.838], [2.892, 4.907, 21.223], [1.648, 6.585, 19.399], [5.879, 1.846, 23.838], [0.987, 4.823, 18.538], [8.887, 0.058, 15.979], [8.749, 3.065, 23.539], [7.028, 6.434, 21.64], [3.186, 7.732, 16.707], [8.137, 0.975, 22.109], [4.336, 6.836, 18.248], [4.421, 5.043, 22.732], [5.546, 5.231, 18.872], [7.128, 9.27, 14.533], [1.429, 1.256, 16.934], [0.296, 0.79, 14.534], [3.578, 3.12, 22.901], [8.721, 8.627, 19.027], [6.713, 6.768, 19.521], [5.15, 8.01, 15.32], [5.65, 6.872, 23.014], [2.832, 1.251, 21.309], [1.785, 6.569, 21.469], [5.684, 1.858, 19.044], [6.512, 10.333, 19.369], [6.11, 4.398, 23.518], [0.319, 1.349, 21.083], [1.272, 2.984, 15.68], [9.968, 6.29, 18.224], [0.17, 8.142, 18.93], [6.939, 2.912, 22.599], [8.505, 7.48, 13.636], [0.556, 3.524, 13.867], [2.016, 2.791, 19.365], [9.035, 1.209, 18.83], [9.966, 8.216, 15.015], [2.574, 3.711, 17.356], [4.574, 5.829, 13.799], [6.636, 8.97, 16.998], [3.18, 2.95, 18.406], [5.31, 10.424, 15.584], [3.546, 5.407, 14.562], [9.253, 7.003, 11.866], [4.316, 3.576, 19.071], [3.061, 1.797, 14.842], [6.905, 1.546, 17.475], [8.999, 9.667, 11.089], [3.252, 8.185, 12.014], [8.388, 2.997, 17.762], [2.976, 6.198, 15.486], [6.05, 9.208, 15.64], [7.419, 5.644, 16.423]]}, "structure_after_r2SCAN": {"cell_angstrom": [10.5, 10.5, 29.0], "elements": "Si Si O O Si O Si O Si Si O O O O O O Si O O Si O O Si O O O O O Si O O O O Si O O Si Si O O Si O Si Si O O Si Si O O O O O O Si O O O O O O O Si O O Si O Si Si O O Si O O O O O O Hf O Hf O O O Hf O O O O O O O Hf O O Hf O O O Hf O Hf Hf Hf Hf O Hf O Hf Hf O Hf O O O O O Hf O O Hf Hf O O Hf Hf O O O O O O O O O Hf Hf O O O Hf O Hf Hf Zr O O O O O O O B O B O O O O B B Zr O B B", "tags": "010100001110000111011110010011111110011000011100010101100011100111101110222111122111211111221222111121221221211221212112212121111211122211211112111111111111111111111", "positions_angstrom": [[4.026, 0.804, 6.131], [9.143, 5.658, 10.906], [7.85, 9.579, 5.285], [7.892, 6.164, 10.019], [6.425, 9.243, 6.043], [7.815, 1.216, 8.499], [9.622, 6.257, 5.96], [5.628, 2.714, 8.778], [5.355, 7.381, 13.636], [3.171, 2.255, 10.702], [1.258, 5.42, 11.927], [0.784, 2.546, 5.44], [5.471, 4.987, 5.491], [0.204, 5.222, 5.26], [9.85, 6.064, 7.579], [6.255, 0.301, 12.441], [7.14, 2.474, 9.246], [1.941, 9.714, 9.255], [6.724, 6.075, 7.552], [7.055, 5.345, 8.948], [10.123, 4.954, 9.798], [3.582, 3.722, 10.177], [10.624, 4.763, 12.954], [9.876, 7.841, 5.613], [8.093, 5.905, 5.451], [2.426, 9.233, 11.786], [2.8, 4.302, 5.379], [1.184, 4.244, 7.453], [5.757, 1.654, 11.739], [7.003, 2.239, 10.863], [1.845, 5.824, 9.203], [2.126, 1.737, 9.587], [2.758, 9.432, 15.45], [4.684, 4.012, 9.056], [5.621, 5.153, 9.667], [3.598, 0.368, 7.664], [8.024, 10.09, 8.408], [1.798, 6.389, 10.732], [4.388, 8.375, 12.78], [4.524, 2.376, 5.975], [1.084, 0.961, 5.743], [5.212, 10.276, 5.659], [9.383, 9.387, 5.855], [7.565, 10.437, 13.275], [6.801, 7.174, 12.996], [2.664, 2.436, 12.219], [1.238, 4.073, 5.841], [2.177, 0.593, 8.453], [4.113, 4.438, 7.632], [3.251, 4.174, 14.212], [6.049, 7.687, 5.644], [3.209, 7.014, 11.25], [2.629, 0.649, 5.262], [8.257, 9.598, 9.944], [9.552, 1.299, 14.767], [6.734, 9.429, 7.645], [9.28, 9.691, 7.46], [1.032, 0.646, 7.331], [7.821, 3.882, 8.8], [4.483, 1.289, 10.793], [0.835, 7.671, 10.467], [10.432, 10.447, 5.162], [4.257, 4.004, 6.074], [8.58, 9.539, 12.316], [9.814, 2.563, 15.751], [1.277, 9.197, 10.618], [8.335, 1.313, 13.681], [0.467, 5.274, 8.473], [3.663, 2.768, 13.459], [5.186, 2.67, 12.898], [10.414, 10.019, 10.928], [6.55, 6.152, 5.958], [6.026, 9.941, 22.758], [8.492, 8.521, 21.415], [3.476, 10.064, 22.871], [9.268, 4.477, 12.048], [10.103, 5.866, 14.041], [1.764, 10.045, 19.291], [10.213, 6.413, 16.052], [0.499, 10.092, 22.914], [10.328, 1.518, 22.561], [8.094, 6.733, 15.515], [0.662, 8.249, 20.81], [1.351, 7.801, 16.779], [10.095, 4.855, 22.428], [8.752, 4.844, 16.558], [10.656, 9.926, 17.512], [6.446, 5.294, 16.682], [4.296, 9.363, 17.596], [0.817, 4.864, 20.707], [3.588, 6.722, 22.799], [8.516, 4.67, 21.244], [0.74, 9.733, 15.603], [1.091, 3.181, 22.708], [8.961, 6.547, 22.889], [7.248, 10.126, 21.188], [4.185, 1.69, 17.812], [10.527, 3.315, 18.354], [5.914, 5.173, 20.775], [3.849, 0.445, 16.207], [6.056, 1.465, 20.952], [5.911, 8.438, 18.545], [4.731, 8.404, 22.309], [2.421, 3.177, 21.182], [8.472, 10.197, 17.638], [3.244, 8.431, 20.895], [2.132, 10.127, 21.265], [7.203, 3.548, 18.901], [4.783, 1.218, 22.562], [0.836, 1.242, 18.62], [0.952, 4.881, 16.294], [10.153, 8.196, 22.466], [0.901, 6.607, 22.77], [5.84, 8.592, 20.608], [3.321, 4.969, 20.954], [2.065, 6.676, 19.1], [6.308, 1.908, 23.57], [1.295, 4.889, 18.395], [9.14, 0.085, 15.761], [9.178, 3.127, 23.27], [7.457, 6.496, 21.371], [3.414, 7.75, 16.582], [8.567, 1.037, 21.84], [4.683, 6.854, 18.016], [4.85, 5.105, 22.463], [5.878, 5.256, 18.637], [7.32, 9.299, 14.402], [1.693, 1.302, 16.722], [0.493, 0.762, 14.259], [4.007, 3.182, 22.632], [9.016, 8.668, 18.784], [7.069, 6.785, 19.228], [5.346, 8.047, 15.173], [6.079, 6.934, 22.745], [3.261, 1.313, 21.04], [2.214, 6.631, 21.2], [6.006, 1.898, 18.801], [6.831, 10.382, 19.126], [6.539, 4.46, 23.25], [0.733, 1.417, 20.822], [1.521, 3.065, 15.564], [10.266, 6.315, 18.124], [0.469, 8.217, 18.706], [7.368, 2.974, 22.33], [8.659, 7.516, 13.556], [0.724, 3.531, 13.761], [2.358, 2.824, 19.136], [9.31, 1.246, 18.671], [10.162, 8.248, 14.863], [2.887, 3.78, 17.156], [4.76, 5.864, 13.635], [6.895, 9.013, 16.805], [3.506, 3.002, 18.186], [5.54, 10.474, 15.424], [3.731, 5.46, 14.401], [9.36, 7.002, 11.779], [4.642, 3.617, 18.861], [3.282, 1.848, 14.737], [7.229, 1.598, 17.238], [9.098, 9.692, 11.015], [3.35, 8.208, 11.93], [8.701, 3.033, 17.569], [3.166, 6.27, 15.309], [6.265, 9.25, 15.48], [7.661, 5.624, 16.22]]}, "run_times": ["melt and quench of 2 cells with the learned potential PET-MAD, 64 runs (165 atoms): 2,003 to 8,393 s each on 4 vCPUs (AMD EPYC, Intel Xeon).", "r²SCAN relaxation, 128 runs (165 atoms): 113 to 844 s each on 16 vCPUs (AMD EPYC, Intel Xeon).", "HSE06 single point, 4 runs (165 atoms): 447 to 680 s each on 16 vCPUs (AMD EPYC, Intel Xeon)."]}